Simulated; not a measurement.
{"formula": "Li2B4O7", "space_group": "I4_1cd", "property": "the elastic constants, and the bulk, shear and Young's moduli", "method": {"name": "small strains, starting from the crystal as relaxed in rVV10", "program": "VASP 6.6.1", "run_in": "rVV10", "as_run": ["VASP strained the relaxed crystal, in rVV10."], "by_quantity": ["bulk modulus: rVV10, Hill's mean"], "in_general": "The cell is strained slightly along each independent direction, its atoms are relaxed, and the elastic constants are read from the stresses, in the ground state's own method and magnetic order. The moduli are Hill's means for a dense polycrystal at 0 K. They say how a perfect crystal gives at first, and nothing of when it yields or breaks. Our DFT code, VASP or ABINIT gives the forces and stresses, and our own scripts fit the constants to them. Outside our DFT code they also relax the atoms, and they correct VASP's stress for its cutoff."}, "notes": ["VASP strained the relaxed crystal, in rVV10."], "values": {"bulk_modulus_in_GPa": 41, "shear_modulus_in_GPa": 43, "Young's_modulus_in_GPa": 96}, "structure": {"cell": {"a": 9.503, "c": 10.413}, "sites": [["Li", "16b", 0.1534, 0.1682, 0], ["B", "16b", 0.0542, 0.1124, 0.7369], ["B", "16b", 0.0876, 0.3317, 0.6063], ["O", "8a", 0, 0, 0.1556], ["O", "16b", 0.0562, 0.3421, 0.0861], ["O", "16b", 0.0667, 0.1789, 0.3115], ["O", "16b", 0.1396, 0.2184, 0.6712]], "relaxed_in": "rVV10", "starting_structure": "a measured one from the Crystallography Open Database"}, "notes_on_the_results": {"notes": ["Elastic constants in GPa (atoms relaxed under strains of about 1%, x along a and y in the plane of a and b): C₁₁ = 129, C₁₂ = −2.8, C₁₃ = 25.0, C₃₃ = 44.9, C₄₄ = 53.7, C₆₆ = 52.5.", "A polycrystal, by Hill's mean: bulk modulus 41.1 GPa, shear modulus 43.5 GPa, Young's modulus 96.4 GPa, Poisson's ratio 0.11."]}, "run_times": {"this_calculation": ["The learned potential PET-OMat, finite-difference Hessian to precondition DFT's relaxation, 5 runs (52 atoms): 20 to 48 s each on 4 vCPUs (AMD EPYC), summing to 3.0 min.", "VASP, rVV10 relaxation in a fixed cell for the elastic constants, 5 runs (52 atoms, 45 k-points): from 5.3 min (2 steps) to 13 min (4 steps) on 32 vCPUs, summing to 46 min.", "Together these used 25 vCPU-hours."]}}